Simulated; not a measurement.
{"formula": "ZnCo2O4", "space_group": "Fd-3m", "property": "the gap in a hybrid that is tuned to an exact condition in this crystal", "method": {"name": "an optimally tuned hybrid, starting from the crystal as relaxed in r²SCAN+U (U = 2.3 eV on Co)", "program": "Our DFT code; Quantum ESPRESSO 7.5 and the patched development version 8.0dev_s227 for the tuning; Wannier90 4.0.3", "run_in": "an optimally tuned hybrid with spin–orbit coupling", "in_general": "It is a PBE-based variant of Wing et al.'s hybrid (arXiv:2012.03278). Exact exchange has a share 1/ε∞ at long range. At short range it is tuned until removing an electron from a valence Wannier function costs its level's depth. Elements beyond Ni bring spin–orbit coupling. On 16 simple solids' measured cells, ours missed measured gaps by 0.13 eV on average, 0.4 at worst, allowing for omitted zero-point motion. Quantum ESPRESSO gives the energies, Wannier90 the function, pydefect the images' term and our DFT code the bands. Our own scripts find the share and the function's level and spread, and take spin–orbit coupling and off-mesh edges from a simpler hybrid.", "caveats": ["If this gap lies between the filled and the empty d levels of Co, a hybrid may overstate it, since in pyrite HSE06 sets such levels over 1 eV farther apart than GW does (Zhang and Jiang, 2021, Front. Chem. 9, 747972).", "With r²SCAN's permittivity in place of a hybrid's, this version's gaps lay 0.1 eV under the published method's on average in 16 solids, and 0.3 eV under at most."]}, "notes": ["If this gap lies between the filled and the empty d levels of Co, a hybrid may overstate it, since in pyrite HSE06 sets such levels over 1 eV farther apart than GW does (Zhang and Jiang, 2021, Front. Chem. 9, 747972)."], "values": {"band_gap_by_the_optimally_tuned_hybrid_in_eV": 2.41, "excess_of_the_least_direct_gap_over_the_band_gap_by_the_optimally_tuned_hybrid_in_eV": 0, "tuned_share_of_exact_exchange_at_short_range_in_%": 8.4, "spread_of_the_Wannier_function_that_it's_tuned_on_in_Å²": 0.54}, "structure": {"origin_choice": 2, "cell": {"a": 8.068}, "sites": [["Zn", "8a", 0.125, 0.125, 0.125], ["Co", "16d", 0.5, 0.5, 0.5], ["O", "32e", 0.2638, 0.2638, 0.2638]], "relaxed_in": "r²SCAN+U (U = 2.3 eV on Co)", "starting_structure": "a calculated one from the Materials Project"}, "notes_on_the_results": {"notes": ["The crystal as relaxed in r²SCAN+U was calculated, with no atom moved, in a hybrid based on PBE whose share of exact exchange changes smoothly with the distance between electrons, from one value to another, and is half-way at 1.3 Å. That distance, set by a range parameter of 0.2 per bohr, is held fixed. Quantum ESPRESSO and Wannier90 tuned the share, and our DFT code gave the bands.", "At long range the share is 14.6%, the inverse of the electronic permittivity, which by perturbation theory in r²SCAN is 6.84.", "The share at short range was tuned on a Wannier function of the topmost isolated valence bands (23 per formula unit). Of the functions nearest to Co, which make up 77% of the levels near the valence top, it had the highest mean level in a first trial. Its centre is at Co, and its spread is 0.54 Å².", "In exact theory, taking an electron out of the highest filled level costs just that level's depth. A solid's bands are too spread out to show whether a hybrid obeys this, so it is asked of the function. In a cell of 56 atoms, with 0.37 eV added for the hole's periodic images, taking the electron out cost 0.11 eV less than the depth at a share of 10%, and 1.19 eV less than the depth at a share of 26%. A straight line through those gives the tuned share, 8.4%. An error of a tenth in the images' term would move that by 0.6 points.", "Band gap in the tuned hybrid, with spin–orbit coupling: 2.41 eV, direct, at a point near k = (0.92, 0, 0). Without the coupling the band gap is 2.42 eV. Here k is in the reciprocal axes of the conventional cell.", "With no exact exchange and no spin–orbit coupling, r²SCAN gives this structure a gap of 1.64 eV."]}, "run_times": {"this_calculation": ["Our DFT code, r²SCAN single point, 2 runs (14 atoms): 5 s (7×7×7 k-mesh) and 6 s (4×4×4 k-mesh) on 4 vCPUs.", "Our DFT code, r²SCAN single point with band energies, 3 runs (14 atoms, 4×4×4 k-mesh): from 3 s (bands at 7 k-points) to 5 s (bands at 34 k-points) on 4 vCPUs (AMD EPYC), summing to 12 s.", "Our DFT code, r²SCAN DFPT permittivity and Born charges with their ground state (14 atoms, 5×5×5 k-mesh, further k-points of its own for the field's response): 7 s on 16 vCPUs (AMD EPYC).", "pydefect, image-charge correction: 1 s on 4 vCPUs (Intel Xeon).", "Our DFT code, PBE-based global hybrid single point with band energies (14 atoms, 4×4×4 k-mesh, bands at 2 k-points): 14 s on 16 vCPUs (AMD EPYC).", "Our DFT code, range-separated hybrid single point (14 atoms, 4×4×4 k-mesh): 9 s on 16 vCPUs (AMD EPYC).", "Our DFT code, r²SCAN+SOC single point with band energies (14 atoms, 4×4×4 k-mesh, with a search for the band edges over many further k-points): 7 s on 16 vCPUs (AMD EPYC).", "Our DFT code, PBE-based global hybrid+SOC single point with band energies (14 atoms, 4×4×4 k-mesh, bands at 4 k-points): 2.6 min on 16 vCPUs (AMD EPYC)."]}}